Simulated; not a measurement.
{"formula": "CaRhPtGa2", "space_group": "I-4m2", "property": "optical response and colour of a metal", "method": {"name": "r²SCAN", "program": "dft", "known_error": "In our tests on 21 metals, its reflectance near 633 nm missed the measured one by 4 percentage points in the median, but by 19 to 28 in copper, TiN and AuAl₂, and in an earlier test by 38 in VN."}, "notes": ["The spectrum is that of independent particles, without local fields or spin–orbit coupling. The free electrons' damping isn't calculated, but taken as 0.1 eV. The transitions between bands are smeared by 0.1 eV, and their lifetimes, which would smooth peaks and dips, are left out.", "A reflectance is a flat surface's at normal incidence, and the colour is that of its mirror reflection in daylight. They and ε are means over polarisations. The film is free-standing and has that mean ε, and the sunlight is AM1.5G. The sphere is far smaller than the wavelength, and a value for a range is a mean over photon energy. The dip is the lowest clear local minimum from 390 to 750 nm, and its place is only rough.", "The lowest plasmon is taken as the first energy at which ε₁ rises through zero with an ε₂ under 2, or under 5 if that zero is sharp. The strongest peak of energy loss can lie far higher. Over 8 eV ε₁ often grazes zero, so the plasmon can be many eV wide, and another zero could have counted. Its energy hasn't been tested against measurement."], "values": {"unscreened_plasma_energy_of_free_electrons_eV": 4.7, "least_unscreened_plasma_energy_over_polarisations_eV": 4.26, "polarisation_of_plasmon_and_onset": "along c", "lowest_plasmon_eV": 13.66, "interband_onset_eV": null, "reflectance_percent": {"450 nm": 51, "550 nm": 59, "633 nm": 57, "650 nm": 57}, "permittivity_at_633_nm": {"ε1": -3.4, "ε2": 20}, "dip_in_reflectance": {"wavelength_nm": 720, "reflectance_percent": 54}, "interband_ε2": {"0.5 eV": 55, "0.75 eV": 29, "1 eV": 19, "1.25 eV": 23, "1.5 eV": 23, "2 eV": 19, "3 eV": 8.6, "5 eV": 4.8}, "plasmonic_quality_−ε1/ε2_at_633_nm": 0.17, "colour_CIELAB": {"L*": 81, "a*": -2, "b*": 6, "C*": 7}, "sunlight_absorbed_by_an_opaque_piece_percent": 40, "daylight_through_a_10_nm_film_percent": 26, "width_of_hyperbolic_range_eV": 0.0, "absorption_of_a_small_sphere_in_water_um2_per_um3": {"400 to 700 nm": 21, "700 to 1350 nm": 6.4}, "mean_interband_ε2_from_800_to_2500_nm": 27}, "structure": {"cell": {"a": 4.183, "c": 10.429}, "sites": [["Ca", "2a", 0, 0, 0], ["Rh", "2c", 0, 0.5, 0.25], ["Pt", "2d", 0, 0.5, 0.75], ["Ga", "4e", 0, 0, 0.3765]], "relaxed_in": "r²SCAN", "starting_structure": "a calculated one from the Alexandria database"}, "ground_state": {"method": "r²SCAN", "program": "dft", "energy_above_hull_meV_per_atom": 31, "magnetic_order": "none"}, "notes_on_the_results": {"notes": ["The free electrons' plasma energy is 4.70 eV (4.3 across c and 5.5 along c). The plasmon is given for light polarised along c, where the crystal conducts best. That polarisation's ε₁ first rises through zero at 1.72 eV, but with an ε₂ of 13 that is too damped to count as a plasmon. The lowest zero that is sharp, or has little loss, is the plasmon at 13.66 eV.", "Up to 8 eV, the mean ε₂ of the transitions between bands has local peaks of 57 at 0.5 eV and 6.4 at 5.4 eV. For light polarised along c, the ε₂ of the transitions between bands is already over 1 at 0.3 eV, the lowest energy that is looked at, so no onset is given. A clear window, in which it stays under 1 just above the plasmon, is looked for only where the plasmon lies under 5 eV.", "At 633 nm, depending on the polarisation, it reflects 58% across c and 55% along c, a contrast of 3 points.", "Between 0.5 and 5 eV, a small sphere of it in water absorbs with its most prominent peak at 4.72 eV, where its cross-section for each volume is 73 μm² per μm³ and ε is −0.78 + 4.1i for the polarisation that absorbs most. The sphere's plasmon needs ε₁ near −3.5 and a small ε₂.", "From 5.69 eV to 8 eV, the highest that is looked at, ε₁ is negative for one polarisation and positive for another, and that is the widest of several such stretches. But to count as hyperbolic it has to be larger in size than ε₂ in both, and no such range is 0.05 eV wide. Within that stretch it comes nearest at 6.25 eV, where ε is 0.66 + 4.4i across c and −0.87 + 5.6i along c."]}, "run_times": {"this_property": ["r²SCAN single point with independent-particle optics (5 atoms, 864 k-points, 80 bands, k·p interpolation between the k-points): 2.0 min on 4 vCPUs (Intel Xeon)."]}}